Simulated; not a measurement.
{"formula": "Ba2WO3F4", "space_group": "Cc", "property": "vacancy", "of": {"defect": "Ba vacancy", "charge": 0}, "method": {"name": "r²SCAN supercell, relaxed in a fixed cell", "program": "dft", "known_error": "In 25 pure metals the vacancy's energy was 0.3 eV from the measured one on average and up to 1.1 eV off, and five vacancies other than O's in compounds with a gap were 0.2 to 1.1 eV too low; no alloy or metallic compound was checked, and of magnetic compounds only two oxides, whose O vacancies were 0.3 and 0.9 eV too high."}, "notes": ["Only the neutral defect was calculated, though in a crystal with a gap a charged one may cost less.", "An element's sites are numbered in the order in which the structure lists them.", "The values leave out spin–orbit coupling.", "The remaining notes are on the crystal's structure and ground state.", "In a wide-gap oxide of Ti, V, Nb, Ta, Mo or W, the gap in r²SCAN is typically 0 to 15% below the measured edge of absorption, by our tests.", "With spin–orbit coupling a gap in r²SCAN is usually too narrow, so it needn't be nearer the real one than the gap without."], "caution": "Some of these results are doubtful; see the notes after them.", "structure": {"cell": {"a": 11.481, "b": 9.438, "c": 7.186, "beta": 126.06}, "sites": [["Ba", "4a", 0, 0.1181, 0], ["Ba", "4a", 0.2076, 0.3246, 0.6716], ["W", "4a", 0.3827, 0.031, 0.5483], ["O", "4a", 0.0583, 0.4077, 0.1783], ["O", "4a", 0.2833, 0.1835, 0.3929], ["O", "4a", 0.3674, 0.0607, 0.7919], ["F", "4a", 0.0022, 0.1507, 0.3785], ["F", "4a", 0.1886, 0.0834, 0.893], ["F", "4a", 0.32, 0.4628, 0.0567], ["F", "4a", 0.4619, 0.1664, 0.1905]], "relaxed_in": "r²SCAN", "starting_structure": "a calculated one from the Materials Project"}, "values": {"formation_energy_with_its_atom_put_in_its_element_eV": null, "element_as": null, "change_of_net_moment_muB": null}, "ground_state": {"method": "r²SCAN", "program": "dft", "energy_above_hull_meV_per_atom": 0, "magnetic_order": "none"}, "notes_on_the_results": {"notes": ["Those differ slightly, which adds to the error of any difference between the runs, and can by itself fail a check.", "Its energy isn't settled. Of the 46 atoms over 5.3 Å away, it moves 1 by more than the 0.5 Å that is allowed. The largest such move is F's 2.56 Å, so the supercell may be too small for it, or the crystal unstable. In a supercell of 80 atoms that repeats every 11.5 Å, the calculation gave 12.38 eV for the vacancy on Ba1, against bcc Ba (space group Im-3m). A lone vacancy's energy in this crystal may be very different, so nothing here counts as a value. A learned potential (PET-OMat) gave DFT its first guess. Eight further starting structures for DFT had a new bond between two of the vacancy's anions. One of those gave the lowest form."]}, "run_times": {"this_property": ["The learned potential PET-OMat, relaxations of a supercell with a vacancy (79 atoms, 2 defect positions): 5.1 min on 16 vCPUs (AMD EPYC).", "r²SCAN relaxation in a fixed cell, 22 runs (4 k-points): from 30 s (79 atoms, 6 steps) to 2.9 min (79 atoms, spin-polarised, 18 steps) on 16 vCPUs (AMD EPYC), summing to 29 min.", "r²SCAN single point, 29 runs (79 atoms): from 26 s to 62 s (both of those: 4 k-points, spin-polarised) on 16 vCPUs, summing to 19 min.", "r²SCAN single point, 2 runs (20 atoms): 15 s (16 k-points) and 27 s (4×4×4 k-mesh) on 4 vCPUs (AMD EPYC).", "r²SCAN single point, 14 runs (79 atoms, 4 k-points, spin-polarised): 88 s to 4.2 min each on 16 vCPUs, summing to 38 min.", "Together these used 24 vCPU-hours.", "Its runs, timed or not, include those on the perfect crystal, but not any shared ones behind its element's energy."]}}